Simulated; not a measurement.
{"formula": "TlH6As3O11", "space_group": "C2/m", "property": "Bader charges", "method": {"name": "r²SCAN, with Bader's analysis of the density", "program": "our DFT code", "known_error": "In our tests on over 100 crystals, our DFT code's and VASP's mean charges of an element differed by 0.01 e in the median, and by about 0.3 e at most, in perchlorates, where our DFT code's match a calculation with all the electrons."}, "notes": ["Sites are numbered by element in the order of the structure's list, and are given only where an element's atoms differ by 0.05 e or more.", "A Bader charge is not an oxidation state: in a salt it's usually smaller, and in an alloy it also counts how the atoms share the space.", "Our own script averages the atoms' charges, and gives any maximum of the density on a bond between two like atoms of a non-metal or metalloid to those atoms.", "The values leave out spin–orbit coupling.", "The remaining notes are on the crystal's structure and ground state.", "The gap in r²SCAN is typically 20 to 30% too narrow, by our tests."], "values": {"mean_charges_e": {"Tl": 0.88, "H": 0.66, "As": 2.86, "O": -1.22}, "charges_of_unlike_sites_e": {"As1": 2.92, "As2": 2.83, "As3": 2.83}, "mean_basin_volumes_Å3": {"Tl": 33.0, "H": 1.4, "As": 7.3, "O": 16.8}}, "structure": {"cell": {"a": 19.807, "b": 9.274, "c": 5.493, "beta": 97.24}, "sites": [["Tl", "4e", 0.25, 0.25, 0], ["H", "4i", 0.0747, 0, 0.6326], ["H", "4i", 0.2559, 0, 0.502], ["H", "8j", 0.0138, 0.357, 0.2397], ["H", "8j", 0.0924, 0.3194, 0.7137], ["As", "4g", 0, 0.1511, 0], ["As", "4i", 0.1272, 0, 0.2736], ["As", "4i", 0.3692, 0, 0.521], ["O", "4i", 0.0126, 0, 0.7927], ["O", "4i", 0.1216, 0, 0.5809], ["O", "4i", 0.2103, 0, 0.2575], ["O", "4i", 0.2944, 0, 0.647], ["O", "4i", 0.437, 0, 0.7255], ["O", "8j", 0.0206, 0.2784, 0.7799], ["O", "8j", 0.0933, 0.1517, 0.1269], ["O", "8j", 0.138, 0.3498, 0.6637]], "relaxed_in": "r²SCAN", "starting_structure": "a calculated one from the Open Quantum Materials Database"}, "ground_state": {"method": "r²SCAN", "program": "our DFT code", "energy_above_hull_meV_per_atom": 0, "magnetic_order": "none"}, "run_times": {"this_property": ["Our DFT code, r²SCAN single point with Bader charges (42 atoms, 80 k-points): 13 s on 16 vCPUs (AMD EPYC)."]}}